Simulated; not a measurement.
{"formula": "Nb2CoPt9", "space_group": "P4/mmm", "property": "magnetic ground state among collinear orders", "method": {"name": "r²SCAN", "program": "dft", "known_error": "On metals of V to Ni other than oxides and halides in our tests, it told rightly whether a magnet has a net moment or is an antiferromagnet in 82 of 96, made strong magnets' net moments 14% too large on average, and gave moments to 13 of 22 that have no magnetic order. Its competing phases and elements may have used any of our builds. Put on one zero, their energies agreed within 0.13 meV per atom in nine of ten, but about one magnetic run in fifty ended in another state."}, "notes": ["The moments are spins alone, and a site's is that within a sphere whose radius is about 0.4 of its atom's shortest bond.", "A label such as Pt1 counts that element's sites, in the structure's order.", "The values with spin–orbit coupling rest on a further run, with no atom moved and the spins started along c. All the others leave it out.", "The polarisation is averaged over about 0.1 eV.", "Moments that are too large can reverse the polarisation's sign, as they do in iron.", "r²SCAN puts the magnetic metals Cr, Fe and Co too low in energy beside many of their compounds, so one that has been made can seem unstable, most of all where that element is among its competing phases.", "In our tests r²SCAN made most magnetic metals' net moments too large, a few by over half. A weak moment can be several times too large, and even a large one may not be real."], "caution": "Some of these results are doubtful; see the notes after them.", "values": {"magnetic_order": "ferrimagnetic", "kind_of_order_is_decided_in_this_method": true, "net_moment_μB_per_formula_unit": 0.38, "magnetisation_T": 0.024, "site_moments_μB": {"Nb": 0.03, "Co": [2.41, -2.08], "Pt1": 0.07}, "spin_polarisation_at_fermi_level_percent": 31, "with_spin_orbit": {"sizes_of_spin_moments_μB": {"Co": {"from": 2.05, "to": 2.39}}, "net_spin_moment_μB_per_formula_unit": 0.38}, "without_it_on_the_same_k_points": {"sizes_of_spin_moments_μB": {"Co": {"from": 2.05, "to": 2.41}}, "net_spin_moment_μB_per_formula_unit": 0.41}, "list_of_orders": [{"order": "the ground state's order (spins opposed in half of the Co–Co pairs at 3.97 Å and none at 11.64 Å)", "energy_meV_per_magnetic_atom": -28}, {"order": "spins opposed in half of the Co–Co pairs at 3.97 Å and all at 11.64 Å", "energy_meV_per_magnetic_atom": -28}, {"order": "spins opposed in none of the Co–Co pairs at 3.97 Å and all at 11.64 Å", "energy_meV_per_magnetic_atom": -0.7}, {"order": "parallel spins", "energy_meV_per_magnetic_atom": 0}, {"order": "spins opposed in all of the Co–Co pairs at 3.97 Å and none at 11.64 Å", "energy_meV_per_magnetic_atom": 2.9}]}, "structure": {"cell": {"a": 3.961, "c": 11.716}, "sites": [["Nb", "2g", 0, 0, 0.3236], ["Co", "1a", 0, 0, 0], ["Pt", "1c", 0.5, 0.5, 0], ["Pt", "2e", 0, 0.5, 0.5], ["Pt", "2h", 0.5, 0.5, 0.334], ["Pt", "4i", 0, 0.5, 0.1662]], "relaxed_in": "r²SCAN", "starting_structure": "a calculated one from the Alexandria database"}, "ground_state": {"method": "r²SCAN", "program": "dft", "energy_above_hull_meV_per_atom": 16}, "notes_on_the_results": {"notes": ["By their coarse meshes of k-points, the list's energies can be several meV off.", "Spins are opposed in half of the Co–Co pairs at 3.96 Å and in all at 5.60 Å.", "This is the lowest state found from seven collinear starts. The list's distances and energies, per Co, are from rougher runs with fewer k-points, on the structure to which parallel spins first relaxed. With the two compared states relaxed and with the full k-points, this state lies 40 meV per Co below parallel spins. The list leaves out further states, from +3.3 up.", "Parallel spins gain 6.1 meV per Co by a distortion that changes the crystal's symmetry, to which an opposed order led, and the comparison allows for that.", "In its magnetic order, a distortion shifts atoms by up to 0.04 Å, which is averaged out in the structure that is given."]}}